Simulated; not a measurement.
{"property": "hyperfine couplings of a paramagnetic defect, as ESR and ENDOR would see them", "host": "4H-SiC", "formula": "SiC", "defect": "vanadium (V, which isn't a vacancy) on a site of Si next to a vacancy of C", "symbol": "V_Si–v_C", "charge": 1, "spin_S": "1", "lies_on": "the hexagonal site of C and the hexagonal site of Si", "method": "Every coupling is calculated by DFT, and not measured, in the plane-wave PAW program VASP 6.6.1 (a patched build), with the tensors as in Szász, Hornos, Marsman and Gali (Phys. Rev. B 88, 075202). Each is under its method's name: the screened hybrid HSE06; DD-PBE0, an unscreened hybrid with a share of 1/ε∞ = 0.151 of exact exchange (with ε∞ from r²SCAN in our DFT code); the meta-GGA r²SCAN; or the GGA PBEsol. With less exact exchange a trapped carrier tends to spread further. The cell has 160 sites, on r²SCAN's lattice from our DFT code, with the Γ point alone, a cutoff of 400 eV and the PAW files C, Si_GW and V_pv. The starting structure and the spin came from an earlier search over sites, shapes and spins, in r²SCAN and HSE06 in our DFT code. HSE06 relaxed it at that spin, aiming at forces under 0.05 eV/Å. Each method was then made self-consistent at that one structure and spin, from HSE06's orbitals. To show the one k-point's error, which is probably smaller in the hybrids, PBEsol was also run on a 2×2×2 Monkhorst–Pack mesh. The contact term includes VASP's perturbative term for the core's polarisation at C and V, which VASP finds with a GGA's potential in every method. It leaves out the frozen core's polarisation at Si. No zero-field splitting is given, since this method can't give one for spins on heavier atoms or on separate anions. The calculation is scalar-relativistic, with no spin–orbit coupling, and so has no g shift and no orbital term. It has no vibrations either. Nuclear spins, moments and abundances are from EasySpin's table, after Stone (IAEA INDC(NDS)-0658 and 0650). For V the quadrupole moment is from Stone's later table (INDC(NDS)-0833).", "lab_check": "For transition-metal guests' own nuclei, the method missed its check against 28 measured couplings: HSE06's median error in a coupling's size was 39%, with 8 within 30%. DD-PBE0's was 39%, r²SCAN's 51% and PBEsol's 48%. Even the 16 d³ and d⁵ ions of V to Fe, which have little orbital moment, were all too small in size in HSE06, by 30 to 57%. The 5 d⁷ and d⁸ ions of Co, Ni and Cu, whose orbital term is left out, were all too large, by 15 to 216%. For nuclei other than transition-metal guests' own, the method passed its check against 73 measured couplings of 45 centres: HSE06's median error in a coupling's size was 7%, with 65 within 30%. DD-PBE0's was 7%, r²SCAN's 10% and PBEsol's 19%. HSE06's median error in 16 measured quadrupole couplings' sizes was 8%, and 58 of 71 centres had the point group of their source's model. Signs weren't checked, and many of the measured values were read from abstracts or from others' tables. Another 8 measured centres have no finished calculation.", "known_error": "In tests in HSE06 on a few centres, the largest coupling of the atom with the most spin changed by up to 7% in a cell twice as large (5 centres, in SiC, AlN, Si₃N₄ and HfO₂), by up to 3% with a higher cutoff and finer grids (9 centres), and by under 1% when relaxed further (10). In the first two of those tests, weaker couplings changed by up to 11% and 6%. All of those were at the Γ point. For five more centres in smaller cells of InGaZnO₄, In₂O₃ and ZnO, three of them at a mean-value point, the higher cutoff and finer grids changed none by over 4%. In narrower gaps the spin reaches further, and the errors are larger: for Se⁺ in Si, in PBEsol, 512 sites on a mesh changed the nearest Si's coupling by about 20%, and a weaker one by over a factor of two. Each PAW file was tested on a few small radicals or free ions, against all-electron X2C in PySCF in the same functional, with the coupling's operator by our own code. Each isotope below has VASP's error in a for the worst test with s-like spin, and for the worst with pure p or d spin, whose a comes from polarisation alone, where there was such a test. Those errors are percentages of the all-electron HSE06 value, and a positive one lies on the side away from zero. With p or d spin, much of r²SCAN's and PBEsol's difference from HSE06 in a is this error in the core's treatment, so b and the atoms' spins compare the functionals more fairly. The field gradients weren't tested in that way. Quadrupole couplings of B, Zn, Ga, Ge and In may be somewhat off. Searching 61 defects again, with three times the random moves, found a lower state at 7 of their 183 stable charges (4%).", "definitions": "Couplings are for H = S·A·I, with the state's whole spin S, and include the sign of the isotope's magnetic moment. The isotropic part a is the contact term. The axial part b is half of the dipolar principal value of largest size, so an axial tensor has a + 2b along its axis and a − b across it. At g = 2, 28.0 MHz splits a line by 1 mT. Vzz is the electric field gradient's principal value of largest size, and η is |Vxx − Vyy|/|Vzz|. In the methods other than HSE06, b and Vzz are from the principal values whose axes lie nearest to HSE06's. An atom's spin is the net spin, in electrons, of all the space that is nearer to it than to any other atom, so a vacancy's is shared among its neighbours. The parts by angular momentum are those within its PAW sphere, which misses much of a diffuse orbital and can take in some of a neighbour's. Places are in Å from the defect's middle. They and the axes are in the Cartesian frame of the primitive cell below. A small v is a vacancy.", "notes": ["Spin lies in the d shell of V. Except in high-spin d⁵ and octahedral d³, the missing orbital term can change its couplings by up to a factor of three, or even their sign."], "structure_in_HSE06": {"in_words": "One V lies on a 4-fold site of Si, with 3 C at 2.01 to 2.02 Å. A 4-fold site of C is empty, 1.64 Å from the V.", "atoms_as_element_x_y_z_spin": ["V 0.00 0.00 -0.82 1.76", "Si 0.00 -1.85 1.47 0.04", "Si 1.61 0.93 1.47 0.04", "Si -1.61 0.93 1.47 0.04", "C 0.00 -1.82 -1.69 -0.03", "C -1.57 0.91 -1.69 -0.03", "C 1.58 0.91 -1.69 -0.03"]}, "spin_on_all_atoms_by_element": {"HSE06": {"C": 0.04, "Si": 0.2, "V": 1.76}, "DD-PBE0": {"C": 0.09, "Si": 0.24, "V": 1.67}, "r²SCAN": {"C": 0.1, "Si": 0.28, "V": 1.62}, "PBEsol": {"C": 0.17, "Si": 0.34, "V": 1.49}, "PBEsol on the mesh": {"C": 0.17, "Si": 0.36, "V": 1.48}}, "isotopes": {"⁵¹V": {"I": "7/2", "γ/2π_MHz/T": 11.213, "Q_barn": -0.052, "natural_abundance_percent": 99.75, "tests_on_radicals": {"with pure d spin": {"all_electron_a_in_HSE06_MHz": -278, "VASP's_error_percent": {"HSE06": 1, "PBEsol": 5}}}}, "¹³C": {"I": "1/2", "γ/2π_MHz/T": 10.708, "natural_abundance_percent": 1.07, "tests_on_radicals": {"with s-like spin": {"all_electron_a_in_HSE06_MHz": 288, "VASP's_error_percent": {"HSE06": 1, "r²SCAN": 9, "PBEsol": 5}}, "with pure p spin": {"all_electron_a_in_HSE06_MHz": 83.2, "VASP's_error_percent": {"HSE06": 5, "r²SCAN": 40, "PBEsol": 19}}, "VASP's_error_in_b_in_HSE06_percent": 3}}, "²⁹Si": {"I": "1/2", "γ/2π_MHz/T": -8.465, "natural_abundance_percent": 4.6832, "tests_on_radicals": {"with s-like spin": {"all_electron_a_in_HSE06_MHz": -416, "VASP's_error_percent": {"HSE06": 1, "r²SCAN": -5, "PBEsol": 2}}, "with pure p spin": {"all_electron_a_in_HSE06_MHz": -145, "VASP's_error_percent": {"HSE06": 3, "r²SCAN": -15, "PBEsol": 8}}, "VASP's_error_in_b_in_HSE06_percent": -1}}}, "about_the_shells": "No symmetry was imposed on the runs. The approximate point group has those of the crystal's operations that keep the nearby atoms within 0.07 Å (0.2 Å in a flexible network, if its bonds match), and the main spins and their couplings within 15%, in HSE06 or on a mesh if one was run. Spins and tensors are averaged over it, since the supercell and its k-point often have less symmetry than the defect. Where they split like nuclei by more than that, the group found is too low. A shell is the nuclei of one element that lie about as far from the defect's middle and whose principal values match within about 5% of the largest, by symmetry or by chance. Its values are their mean, and its place, neighbours and axis are those of one of them. Only the defect's own atoms, those with the most spin and the most strongly coupled are given, and none that lies nearly as close to the defect's image in the next cell. The values are for one frozen structure, whose spin can be gathered on fewer atoms than ESR finds. A real centre that hops or tunnels between like distortions shows their average, and one on another of the host's sites may differ.", "approximate_point_group": "C3v", "shells": [{"nucleus": "⁵¹V", "count": 1, "role": "the defect's own and the one with the most spin in HSE06", "place_Å": "0.00 0.00 -0.82", "neighbours": "3 C at 2.01 to 2.02 Å", "spin_on_each_atom": {"HSE06": 1.764, "DD-PBE0": 1.668, "r²SCAN": 1.621, "PBEsol": 1.488, "PBEsol on the mesh": 1.475}, "spin_in_its_sphere_in_HSE06": {"s": 0.017, "p": 0.015, "d": 1.619}, "isotropic_a_MHz": {"HSE06": -42.6, "DD-PBE0": -40.1, "PBEsol": -37.9, "PBEsol on the mesh": -35.2}, "core's_part_of_a_in_HSE06_MHz": -209, "axial_b_MHz": {"HSE06": 4.24, "DD-PBE0": 3.7, "r²SCAN": 3.16, "PBEsol": 2.5, "PBEsol on the mesh": 3.24}, "principal_values_in_HSE06_MHz": [-46.9, -46.9, -34.1], "axis_of_b_in_HSE06": "0.00 0.00 1.00", "quadrupole_coupling_eQVzz/h_MHz": {"HSE06": -3.04, "DD-PBE0": -3.04, "r²SCAN": -2.91, "PBEsol": -3.12, "PBEsol on the mesh": -2.87}, "η_in_HSE06": 0.0}, {"nucleus": "¹³C", "count": 3, "place_Å": "0.00 -1.82 -1.69", "from_the_nearest_atom_with_the_most_spin_Å": 2.01, "neighbours": "3 Si at 1.86 to 1.89 Å and 1 V at 2.01 Å", "spin_on_each_atom": {"HSE06": -0.029, "DD-PBE0": -0.022, "r²SCAN": -0.022, "PBEsol": -0.013, "PBEsol on the mesh": -0.013}, "spin_in_its_sphere_in_HSE06": {"s": -0.005, "p": -0.031}, "isotropic_a_MHz": {"HSE06": -15.1, "DD-PBE0": -12.9, "r²SCAN": -11.8, "PBEsol": -10.2, "PBEsol on the mesh": -10.3}, "core's_part_of_a_in_HSE06_MHz": 2.88, "axial_b_MHz": {"HSE06": 0.33, "DD-PBE0": 0.23, "r²SCAN": 0.23, "PBEsol": 0.08, "PBEsol on the mesh": 0.11}, "principal_values_in_HSE06_MHz": [-15.8, -15.1, -14.5]}, {"nucleus": "²⁹Si", "count": 6, "place_Å": "1.54 -2.67 -1.09", "from_the_nearest_atom_with_the_most_spin_Å": 3.09, "neighbours": "4 C at 1.86 to 1.90 Å", "spin_on_each_atom": {"HSE06": 0.007, "DD-PBE0": 0.008, "r²SCAN": 0.008, "PBEsol": 0.009, "PBEsol on the mesh": 0.008}, "spin_in_its_sphere_in_HSE06": {"s": 0.003, "p": 0.003}, "isotropic_a_MHz": {"HSE06": -12.3, "DD-PBE0": -12.6, "r²SCAN": -13.5, "PBEsol": -13.2, "PBEsol on the mesh": -11.7}, "axial_b_MHz": {"HSE06": -0.65, "DD-PBE0": -0.63, "r²SCAN": -0.62, "PBEsol": -0.62, "PBEsol on the mesh": -0.62}, "principal_values_in_HSE06_MHz": [-13.6, -11.7, -11.6], "axis_of_b_in_HSE06": "0.76 -0.65 0.03"}, {"nucleus": "²⁹Si", "count": 3, "place_Å": "1.53 0.88 -3.58", "from_the_nearest_atom_with_the_most_spin_Å": 3.28, "neighbours": "4 C at 1.88 to 1.89 Å", "spin_on_each_atom": {"HSE06": 0.005, "DD-PBE0": 0.005, "r²SCAN": 0.005, "PBEsol": 0.005, "PBEsol on the mesh": 0.005}, "spin_in_its_sphere_in_HSE06": {"s": 0.002, "p": 0.003}, "isotropic_a_MHz": {"HSE06": -8.71, "DD-PBE0": -8.82, "r²SCAN": -9.34, "PBEsol": -9.22, "PBEsol on the mesh": -9.06}, "axial_b_MHz": {"HSE06": -0.78, "DD-PBE0": -0.73, "r²SCAN": -0.72, "PBEsol": -0.63, "PBEsol on the mesh": -0.64}, "principal_values_in_HSE06_MHz": [-10.3, -7.96, -7.9], "axis_of_b_in_HSE06": "-0.28 -0.16 0.94"}, {"nucleus": "¹³C", "count": 6, "place_Å": "1.55 -2.65 0.81", "from_the_nearest_atom_with_the_most_spin_Å": 3.48, "neighbours": "4 Si at 1.86 to 1.91 Å", "spin_on_each_atom": {"HSE06": 0.019, "DD-PBE0": 0.022, "r²SCAN": 0.025, "PBEsol": 0.028, "PBEsol on the mesh": 0.027}, "spin_in_its_sphere_in_HSE06": {"s": 0.001, "p": 0.011}, "isotropic_a_MHz": {"HSE06": 2.25, "DD-PBE0": 2.69, "r²SCAN": 4.59, "PBEsol": 3.29, "PBEsol on the mesh": 4.15}, "core's_part_of_a_in_HSE06_MHz": -1.12, "axial_b_MHz": {"HSE06": 1.3, "DD-PBE0": 1.41, "r²SCAN": 1.54, "PBEsol": 1.58, "PBEsol on the mesh": 1.5}, "principal_values_in_HSE06_MHz": [4.85, 1.01, 0.88], "axis_of_b_in_HSE06": "-0.51 0.84 -0.15"}, {"nucleus": "²⁹Si", "count": 3, "place_Å": "-1.61 0.93 1.47", "from_the_nearest_atom_with_the_most_spin_Å": 2.95, "neighbours": "3 C at 1.86 Å", "spin_on_each_atom": {"HSE06": 0.035, "DD-PBE0": 0.047, "r²SCAN": 0.056, "PBEsol": 0.07, "PBEsol on the mesh": 0.076}, "spin_in_its_sphere_in_HSE06": {"p": 0.007, "d": 0.004}, "isotropic_a_MHz": {"HSE06": 2.65, "DD-PBE0": -1.79, "r²SCAN": -8.9, "PBEsol": -13.4, "PBEsol on the mesh": -15.7}, "axial_b_MHz": {"HSE06": -1.91, "DD-PBE0": -2.56, "r²SCAN": -3.23, "PBEsol": -3.68, "PBEsol on the mesh": -4.01}, "principal_values_in_HSE06_MHz": [4.83, 4.29, -1.17], "axis_of_b_in_HSE06": "0.70 -0.41 -0.58"}, {"nucleus": "²⁹Si", "count": 6, "caution": "Some of these results are doubtful; see the notes after them.", "place_Å": "3.09 3.56 1.45", "from_the_nearest_atom_with_the_most_spin_Å": 5.23, "neighbours": "4 C at 1.88 to 1.91 Å", "spin_on_each_atom": {"HSE06": 0.004, "DD-PBE0": 0.005, "r²SCAN": 0.005, "PBEsol": 0.006, "PBEsol on the mesh": 0.007}, "spin_in_its_sphere_in_HSE06": {"p": 0.002, "d": 0.001}, "isotropic_a_MHz": {"HSE06": -0.69, "DD-PBE0": -1.1, "r²SCAN": -1.89, "PBEsol": -2.1, "PBEsol on the mesh": -4.31}, "axial_b_MHz": {"HSE06": -0.5, "DD-PBE0": -0.56, "r²SCAN": -0.6, "PBEsol": -0.65, "PBEsol on the mesh": -0.66}, "principal_values_in_HSE06_MHz": [-1.68, -0.19, -0.18], "axis_of_b_in_HSE06": "0.78 0.51 0.36", "notes_on_the_results": {"caution": ["Between the one k-point and the mesh, PBEsol differs by over a third in this shell's largest hyperfine coupling, so every method is rough there."]}}, {"nucleus": "¹³C", "count": 3, "place_Å": "0.00 1.78 -4.21", "from_the_nearest_atom_with_the_most_spin_Å": 3.83, "neighbours": "4 Si at 1.88 to 1.89 Å", "spin_on_each_atom": {"HSE06": 0.001, "DD-PBE0": 0.001, "r²SCAN": 0.001, "PBEsol": 0.001, "PBEsol on the mesh": 0.001}, "isotropic_a_MHz": {"HSE06": 0.88, "DD-PBE0": 0.91, "r²SCAN": 0.93, "PBEsol": 1.05, "PBEsol on the mesh": 1.08}, "core's_part_of_a_in_HSE06_MHz": -0.01, "axial_b_MHz": {"HSE06": 0.34, "DD-PBE0": 0.34, "r²SCAN": 0.33, "PBEsol": 0.33, "PBEsol on the mesh": 0.3}, "principal_values_in_HSE06_MHz": [1.57, 0.54, 0.53], "axis_of_b_in_HSE06": "0.00 -0.47 0.88"}], "agreement_between_methods": {"about": "Each is against HSE06. The overlap is 1 − Σ|s − s′|/Σ(|s| + |s′|) over all atoms, and is 1 where their spins are the same. The counts and the mean are over the shells above that have a principal value of 5 MHz or more in HSE06, and the mean is of the changes' sizes, in the principal value whose axis lies nearest to that of HSE06's largest.", "DD-PBE0": {"overlap_of_the_atoms'_spins": 0.96, "shells_with_the_same_sign_of_a": "4 of 4", "same_strongest_shell": true, "mean_change_in_the_largest_principal_value_percent": 6}, "r²SCAN": {"overlap_of_the_atoms'_spins": 0.93, "shells_with_the_same_sign_of_a": "3 of 4", "same_strongest_shell": true, "mean_change_in_the_largest_principal_value_percent": 40}, "PBEsol": {"overlap_of_the_atoms'_spins": 0.87, "shells_with_the_same_sign_of_a": "4 of 4", "same_strongest_shell": true, "mean_change_in_the_largest_principal_value_percent": 14}}, "host_crystal": {"space_group": "P6_3mc", "primitive_cell_Å": ["3.0779 0.0000 0.0000", "-1.5390 2.6655 0.0000", "0.0000 0.0000 10.0772"], "supercell_matrix": [[0, 4, 0], [2, -1, -1], [-5, -2, 0]], "nearest_image_Å": 12.3}, "run_times": ["a rough start in PBEsol or PBEsol+U, an HSE06 relaxation, and the couplings in HSE06 and then in the three other methods, and in PBEsol on a mesh, in VASP (159 atoms): 4,289 s on 16 vCPUs (AMD EPYC)."]}